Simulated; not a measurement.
{"formula": "CsEuFeO3", "space_group": "Cmcm", "property": "Mössbauer parameters", "of": {"nucleus": "151Eu"}, "method": {"name": "r²SCAN", "program": "dft", "known_error": "In our tests its isomer shifts missed 26 measured ones by 1.3 mm/s on average, of a range of 14."}, "notes": ["The parameters are for atoms at rest. Velocities are for the γ ray of 21.54 keV. They are calculated without the U, on the structure and in the magnetic order that r²SCAN+U gave. The coupling is eQVzz, for the ground level's tabulated quadrupole moment Q of +903 mb (Stone, IAEA, INDC(NDS)-0833, 2021).", "The isomer shift is against EuF₃, from the density at the nucleus by a straight line that is fitted to the measured shifts of 26 sites. It spreads the shifts of Eu(II) about half as widely again as they are measured. For Eu(III) it has held only in oxides and a fluoride. Beside Cl and Br, r²SCAN left that ion partly divalent, and its shift 4 mm/s too low. We haven't compared this nucleus's calculated couplings with measured ones.", "Spin–orbit coupling is left out, which can move the gradients at and beside Eu. In our tests it moved some heavy elements' by next to nothing, and Bi's in Bi₂Se₃ by over half.", "The gradients are those of the magnetic state, whose order, uneven filling of the orbitals or slight distortion can give a site a gradient or an asymmetry that the structure's symmetry forbids.", "In a metal, Eu that is really trivalent or of intermediate valence can come out too nearly divalent, with a shift that is several mm/s too low.", "The remaining notes are on the crystal's structure and ground state.", "r²SCAN can make the volume of a compound of divalent Eu 5% too small.", "r²SCAN+U can choose the wrong magnetic order, or give one to a crystal that really has none."], "caution": "The crystal's structure or ground state is in some doubt; see the notes after the results.", "structure": {"cell": {"a": 3.611, "b": 13.339, "c": 9.825}, "sites": [["Cs", "4c", 0, 0.2591, 0.25], ["Eu", "4a", 0, 0, 0], ["Fe", "4c", 0, 0.5299, 0.25], ["O", "4c", 0, 0.9614, 0.25], ["O", "8f", 0, 0.3987, 0.5854]], "relaxed_in": "r²SCAN+U (U = 2.5 eV on Fe)", "starting_structure": "a calculated one from the Open Quantum Materials Database"}, "values": {"sites": {"Eu": {"isomer_shift_mm_per_s": -6.4, "quadrupole_coupling_mm_per_s": null}}}, "ground_state": {"method": "r²SCAN+U", "program": "dft", "energy_above_hull_meV_per_atom": 116, "magnetic_order": "ferrimagnetic", "kind_of_order_is_decided_in_this_method": false}, "notes_on_the_results": {"notes": ["At Eu the calculation gives a quadrupole coupling eQVzz of +27.09 mm/s, from Vzz = +21.6 at 74° to its shortest bond (to O) and η = 0.09, with Vzz in 10²¹ V/m².", "No quadrupole coupling is given as a value, since the f shell isn't half full, and this calculation can't be relied on for which of its orbitals are filled.", "No hyperfine field is given, since in our tests at Eu and Gd its contact part was 3 to 8 times the whole measured field.", "The remaining notes are on the crystal's structure and ground state.", "Started from a learned potential's guess instead, DFT relaxes the crystal into another form, with space group Cmcm and 19.27 Å³ per atom, which is 16 meV per atom lower.", "Another structure of this formula, one from OQMD in space group Cmcm too, with much the same sites but 2% smaller in volume, lies 16 meV per atom below the crystal.", "The magnetic order is undecided, since the lowest states are too close to rank with confidence.", "The electrons with a U may settle in several states, and this is the lowest that a search found in this cell.", "r²SCAN puts europium's filled 4f states too high, which often closes a gap, and then makes its magnetic order unreliable. In that functional the crystal's electrons nearly fill whole bands, so the real one may well be a semiconductor."]}, "run_times": {"this_property": ["r²SCAN single point (12 atoms, 40 k-points, spin-polarised): 61 s on 4 vCPUs (Intel Xeon).", "r²SCAN single point (12 atoms, 432 k-points, spin-polarised): 76 s on 16 vCPUs (Intel Xeon).", "r²SCAN single point with electric field gradients, 2 runs (12 atoms, spin-polarised): 34 s (432 k-points) and 2.0 min (900 k-points) on 16 vCPUs.", "Together these used 65 vCPU-minutes."]}}